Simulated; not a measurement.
{"material": "A free film of polar orthorhombic (Pca2₁) ZrO2 with (100) faces, 6 layers of cations thick, at its crystal's own lattice, with 1 × (NH3 taken up) on each face of the cell", "series": ["A free film of polar orthorhombic (Pca2₁) ZrO2 with (100) faces, 6 layers of cations thick, at its crystal's own lattice, with both faces ended alike. What changes is the ending.", "A free film of a compound in the phase polar orthorhombic (Pca2₁) with (100) faces, 6 layers of cations thick, at its crystal's own lattice, with 1 × (NH3 taken up) on each face of the cell. What changes is the compound.", "A free film of ZrO2 with faces that come from the fluorite cube's {100}, 6 layers of cations thick, at its crystal's own lattice, with 1 × (NH3 taken up) on each face of the cell. What changes is the phase and its face.", "A free film of polar orthorhombic (Pca2₁) ZrO2 with (100) faces, 6 layers of cations thick, at its crystal's own lattice, with n × (NH3 taken up) on each face of the cell. What changes is the number n."], "method": "Plane-wave PAW DFT in VASP 6.6.1, with static nuclei and a 600 eV cutoff, on a neutral periodic film of Zr12O24H6N2 with 14 Å of vacuum and a dipole correction. It was cut from the crystal's r²SCAN+rVV10 structure (indexed on a cell of 5.273, 5.062 and 5.085 Å at 90.0°, 90.0° and 90.0°), with a face of 5.062 × 5.085 Å at 90.0°. Energies are on a 2×2 k-mesh that is shifted off Γ. Levels are on a 2×2 one with Γ, which can miss a band's edge, and so are HSE06's energies, as differences from r²SCAN+rVV10's. One-shot HSE06 is HSE06's energy and levels on r²SCAN+rVV10's orbitals, without self-consistency. There is no vibrational energy, substrate or electrode. The learned potential PET-MAD, with an electrostatic term of ours, relaxed 483 arrangements of a face on 1 cut of the crystal, with the inside held, and then 44 whole films. It also relaxed 4 starts made from the forms that like films take at another thickness or strain, in a smaller cell or in a like compound. With steps from PET-MAD, r²SCAN+rVV10 relaxed 3 structures, and this is the lowest that keeps the phase. The others ended +0.10 and -0.24 eV from it. No larger cell was searched, and no other phase unless this film or a like one fell into it. Every atom was free, with no symmetry. The other functionals' values are single points on that structure and on its crystal's. By our own marks, a film keeps its phase if at most a twentieth of its middle layers' bonds break, as few are new, and as vectors they lie within 0.35 Å of the crystal's on average. A bond that moves by over 1.2 Å counts as broken.", "known_errors": ["r²SCAN+rVV10's adsorption energies of water, with no vibrations, against 10 heats measured on oxides' powders: 39% off on average (our mark is 25%), and 10 are too large in size; the changes between them are 59% off (mark 50%), and 26 of 33 go the right way. This missed our marks.", "r²SCAN+rVV10's adsorption energies of water and ammonia, with no vibrations, against 6 from thermal desorption off single faces of TiO2 and MgO: 24% off on average (our mark is 25%), and 5 are too large in size; the changes between them are 40% off (mark 50%), and 6 of 6 go the right way. This met our marks.", "r²SCAN+rVV10's surface energies with water, against 7 measured on powders: 62% off on average (our mark is 25%), and 0 are too large in size; the changes between them are 92% off (mark 50%), and 13 of 17 go the right way. This missed our marks.", "The crystals' ionisation energies in HSE06, one-shot or self-consistent, against 9 from photoemission on oxides and GaN: 7% off on average (our mark is 10%), and 3 are too large in size; the changes between them are 71% off (mark 50%), and 24 of 27 go the right way. This missed our marks.", "A search with twice the effort, from another seed, found a lower form, by over 0.02 J/m², in 3 of 34 films with an ending or moved ions that keep their phase. The largest gain was 0.09 J/m², or 8% of their mean surface energy.", "The records give the forms so found, but a film with no such start may have missed as much.", "With hydrogen on the faces, the levels depend on which of several nearly tied arrangements is lowest. In 33 of our first 94 watered films with several forms, those within 0.1 eV of each other differed by over 0.5 eV in the vacuum's step, and by up to 1.9 eV, or 30% of an ionisation energy.", "In PBEsol, Quantum ESPRESSO's energies for each area differ from VASP's by 1.1% on average, in 82 of our bare films.", "On average over the 319 of our bare ZrO2 films that had both, one-shot HSE06 differs from self-consistent HSE06 by 0.2% in the energy for each area, +0.05 eV (+0.6%) in the ionisation energy and +0.12 eV (+2.4%) in the gap."], "doubts": ["Some of these results are doubtful; see the notes after them."], "thickness_at_the_crystal's_density_nm": 1.58, "r²SCAN+rVV10_phase": "Of the 42 bonds that its middle has as cut, it has broken 0, and it has made 0 new. As vectors they lie 0.04 Å from the crystal's. The coordination there is 6.7. So it keeps its phase. It is only metastable, as another film that was found lies 0.24 eV a cell (20 meV per cation) lower in r²SCAN+rVV10, at the same lattice. Of the 42 bonds that that one's middle has as cut, it has broken 3, and it has made 3 new. As vectors they lie 0.57 Å from the crystal's. The coordination there is 6.5. So it has left its phase, as it was cut. Of the compound's crystals that we calculated, each turned and strained to fit, the nearest to its middle is monoclinic (P2₁/c), with the atoms a root-mean-square 0.20 Å off, and the next is non-polar orthorhombic (Pbcn), at 0.27 Å. That is no close fit.", "energies": {"about": "The film's energy over that of its crystal and the gases, for the area of its two faces, so it's their mean. The cell takes up 2 NH3, as free molecules at 0 K.", "surface_energy_J_per_m2": {"r²SCAN+rVV10": 0.977, "r²SCAN": 0.853, "PBEsol": 0.729, "LDA": 0.671, "one-shot HSE06": 0.817, "HSE06": 0.814, "spread_as_percent_of_the_main_value": 31}, "the_compound's_usual_phase": "monoclinic (P2₁/c)", "the_film's_energy_over_that_phase's_crystal_and_the_gases_meV_per_cation": {"r²SCAN+rVV10": 296.5, "r²SCAN": 278.2, "PBEsol": 247.4, "LDA": 219.8, "one-shot HSE06": 281.0, "HSE06": 280.5}, "its_own_crystal's_part_of_that_meV_per_cation": {"r²SCAN+rVV10": 34.8, "r²SCAN": 50.0, "PBEsol": 52.3, "LDA": 40.1, "one-shot HSE06": 62.4, "HSE06": 62.7}, "coverage": "3.89 × (NH3 taken up) per nm²", "energy_of_the_change_from_the_bare_film_eV": {"for": "each (NH3 taken up)", "r²SCAN+rVV10": -1.267, "r²SCAN": -1.048, "PBEsol": -1.17, "LDA": -1.712, "one-shot HSE06": -0.893, "HSE06": -0.899, "methods_agree_on_the_sign": "yes"}}, "r²SCAN+rVV10_stress": {"about": "The film's stress beyond its crystal's, as the mean of its two faces. It's positive where a face would shrink, and x is along the cell's first axis.", "surface_stress_N_per_m": {"xx": -1.38, "yy": -1.12, "xy": -1.6}}, "r²SCAN+rVV10_polarisation": {"cations'_mean_shift_against_the_anions_along_x_y_and_the_normal_A": {"in_the_crystal": [0.0, -0.289, 0.0], "in_the_film's_middle": [0.001, -0.279, 0.0]}, "about_that_shift": "The film's is the crystal's, plus the mean change in each middle cation's offset from the centre of the 8 anions that are its nearest in the unstrained crystal.", "that_shift_in_the_middle_along_the_crystal's_as_percent_of_it": 96}, "levels_eV": {"the_top's_vacuum_over_the_bottom's": {"r²SCAN+rVV10": 0.0, "r²SCAN": 0.0, "PBEsol": 0.0, "LDA": 0.0, "HSE06": 0.0}, "about_the_edges": "Against the vacuum beside each face. The film's own edges are its last filled and first empty levels, wherever in the film they lie. The crystal's edges are those of the bulk, placed by the mean potential at the middle layers' cations, so they leave out surface states and confinement.", "the_film's_own_edges": {"r²SCAN+rVV10": {"top": {"ionisation_energy": 6.0, "electron_affinity": 2.21}, "bottom": {"ionisation_energy": 6.01, "electron_affinity": 2.21}, "gap": 3.8}, "one-shot HSE06": {"top": {"ionisation_energy": 6.69, "electron_affinity": 1.74}, "bottom": {"ionisation_energy": 6.69, "electron_affinity": 1.74}, "gap": 4.94}, "HSE06": {"top": {"ionisation_energy": 6.67, "electron_affinity": 1.82}, "bottom": {"ionisation_energy": 6.67, "electron_affinity": 1.82}, "gap": 4.85}}, "the_crystal's_edges": {"r²SCAN+rVV10": {"top": {"ionisation_energy": 6.69, "electron_affinity": 2.31}, "bottom": {"ionisation_energy": 6.69, "electron_affinity": 2.31}, "gap": 4.38}, "one-shot HSE06": {"top": {"ionisation_energy": 7.44, "electron_affinity": 1.83}, "bottom": {"ionisation_energy": 7.44, "electron_affinity": 1.83}, "gap": 5.61}, "HSE06": {"top": {"ionisation_energy": 7.43, "electron_affinity": 1.93}, "bottom": {"ionisation_energy": 7.43, "electron_affinity": 1.93}, "gap": 5.51}}, "change_in_the_crystal's_ionisation_energy_from_the_bare_film_as_the_faces'_mean": {"r²SCAN+rVV10": -1.09, "one-shot HSE06": -1.09, "HSE06": -1.11, "methods_agree_on_the_sign": "yes"}}, "r²SCAN+rVV10_structure": {"about": "Coordinations are Hoppe's effective ones, with their weighted bond lengths. An anion's charge is Bader's, with its hydrogens'. A face's anions are those down to 1.2 Å under its outer layer of cations.", "space_group_within_0.05_A": "Pc", "its_cut_leaves_two_like_faces": true, "the_crystal": {"coordination": 6.8, "bond_A": 2.148, "bader_charge_e": 2.68, "anions": ["4 O on 3 cations at 2.12 Å, -1.33 e", "4 O on 4 cations at 2.19 Å, -1.35 e"]}, "layers_of_cations_from_the_top": {"coordination": [6.1, 6.6, 6.7, 6.7, 6.6, 6.1], "bond_A": [2.133, 2.14, 2.145, 2.145, 2.14, 2.133], "bader_charge_e": [2.62, 2.68, 2.68, 2.68, 2.68, 2.62]}, "spacings_between_them_A": [2.64, 2.647, 2.643, 2.647, 2.64], "their_changes_from_the_crystal's_percent": [0.1, 0.4, 0.3, 0.4, 0.1], "each_face's_anions_and_any_foreign_ones_inside": {"top": ["1 NH2 on 2 cations at 2.26 Å, -0.57 e", "1 O on 2 cations at 2.01 Å, -1.26 e", "1 O on 3 cations at 2.16 Å, -1.36 e", "1 OH on 2 cations at 2.16 Å, -0.71 e"], "bottom": ["1 NH2 on 2 cations at 2.26 Å, -0.57 e", "1 O on 2 cations at 2.01 Å, -1.26 e", "1 O on 3 cations at 2.16 Å, -1.36 e", "1 OH on 2 cations at 2.16 Å, -0.71 e"]}, "cell_A": [[5.062, 0.0, 0.0], [0.0, 5.085, 0.0], [0.0, 0.0, 31.7]], "fractional_positions": {"H": "0.4878 0.5666 0.7789; 0.6900 0.3311 0.7657; 0.1918 0.7320 0.7411; 0.1917 0.2318 0.2590; 0.6899 0.8310 0.2343; 0.4876 0.0665 0.2211", "N": "0.5556 0.4598 0.7542; 0.5555 0.9596 0.2458", "O": "0.4301 0.9495 0.7406; 0.0551 0.5969 0.7347; 0.9120 0.1134 0.6939; 0.4587 0.5061 0.6692; 0.4667 0.0064 0.6603; 0.9345 0.6063 0.6491; 0.0662 0.1067 0.6041; 0.5383 0.4954 0.5869; 0.5333 0.9963 0.5788; 0.0666 0.6043 0.5643; 0.9320 0.1040 0.5196; 0.4624 0.4961 0.5039; 0.4624 0.9961 0.4961; 0.9319 0.6040 0.4804; 0.0666 0.1043 0.4357; 0.5332 0.4962 0.4212; 0.5383 0.9954 0.4131; 0.0661 0.6066 0.3959; 0.9344 0.1062 0.3509; 0.4666 0.5062 0.3397; 0.4586 0.0060 0.3308; 0.9119 0.6132 0.3060; 0.0550 0.0967 0.2653; 0.4300 0.4493 0.2594", "Zr": "0.2737 0.2535 0.7110; 0.7093 0.7533 0.7060; 0.7372 0.2552 0.6306; 0.2652 0.7463 0.6198; 0.2665 0.2454 0.5468; 0.7322 0.7458 0.5366; 0.7322 0.2457 0.4634; 0.2665 0.7453 0.4532; 0.2651 0.2462 0.3802; 0.7371 0.7551 0.3694; 0.7093 0.2531 0.2940; 0.2736 0.7533 0.2890"}}, "notes_on_the_results": {"doubts": ["The bare film that its change counts from is only metastable, 0.03 J/m² over one that has left the phase, in r²SCAN+rVV10.", "No barrier towards the lower film was calculated, so this one may only rest on a shoulder on the way there."]}, "run_times": ["a crystal's r²SCAN+rVV10 relaxation in VASP, with steps from PET-MAD, 10 runs (12 to 24 atoms): 274 to 1,537 s each on 16 vCPUs (AMD EPYC, Intel Xeon).", "a search of the faces with the learned potential PET-MAD, 5 runs (36 to 44 atoms): 157 to 285 s each on 16 vCPUs (AMD EPYC, Intel Xeon).", "a film's r²SCAN+rVV10 relaxation in VASP, with steps from PET-MAD, 5 runs (36 to 44 atoms): 408 to 1,897 s each on 16 vCPUs (AMD EPYC, Intel Xeon).", "relaxations with the learned potential PET-MAD, 5 runs (36 to 44 atoms): 32 to 55 s each on 8 vCPUs (AMD EPYC, Intel Xeon).", "a film's single points in VASP, in r²SCAN+rVV10, r²SCAN, PBEsol and the LDA, with Bader's charges by critic2, 2 runs (36 to 44 atoms): 513 to 603 s each on 16 vCPUs (AMD EPYC, Intel Xeon).", "a film's one-shot HSE06 single point in VASP, after one in r²SCAN+rVV10, 2 runs (36 to 44 atoms): 331 to 376 s each on 16 vCPUs (AMD EPYC).", "a film's HSE06 single point in VASP, after one in r²SCAN+rVV10, 2 runs (36 to 44 atoms): 2,186 to 3,125 s each on 32 vCPUs (AMD EPYC, Intel Xeon).", "a crystal's single points in VASP, in r²SCAN+rVV10, r²SCAN, PBEsol and the LDA, with Bader's charges by critic2 (12 atoms): 202 s on 8 vCPUs (AMD EPYC).", "a crystal's one-shot HSE06 single point in VASP, after one in r²SCAN+rVV10, 3 runs (12 atoms): 118 to 197 s each on 8 vCPUs (AMD EPYC).", "a crystal's HSE06 single point in VASP, after one in r²SCAN+rVV10 (12 atoms): 620 s on 16 vCPUs (AMD EPYC).", "a crystal's single points in VASP, in r²SCAN+rVV10, r²SCAN, PBEsol and the LDA, with Bader's charges by critic2, 2 runs (12 atoms): 179 to 240 s each on 16 vCPUs (AMD EPYC).", "a crystal's HSE06 single point in VASP, after one in r²SCAN+rVV10, 2 runs (12 atoms): 1,148 to 1,197 s each on 32 vCPUs (AMD EPYC).", "a molecule's r²SCAN+rVV10 relaxation in VASP, and its single points in the other functionals (4 atoms): 344 s on 16 vCPUs (Intel Xeon).", "a crystal's r²SCAN+rVV10 relaxation in VASP, with steps from PET-MAD, 2 runs (12 atoms): 330 to 446 s each on 8 vCPUs (Intel Xeon)."]}